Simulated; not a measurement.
{"formula": "La2Te", "space_group": "Cmcm", "property": "optical response and colour of a metal", "method": {"name": "r²SCAN+rVV10", "program": "dft", "known_error": "In our tests on 21 metals, its reflectance near 633 nm missed the measured one by 4 percentage points in the median, but by 19 to 28 in copper, TiN and AuAl₂, and in an earlier test by 38 in VN."}, "notes": ["The spectrum is that of independent particles, without local fields or spin–orbit coupling. The free electrons' damping isn't calculated, but taken as 0.1 eV. The transitions between bands are smeared by 0.1 eV, and their lifetimes, which would smooth peaks and dips, are left out.", "A reflectance is a flat surface's at normal incidence, and the colour is that of its mirror reflection in daylight. They and ε are means over polarisations. The film is free-standing and has that mean ε, and the sunlight is AM1.5G. The sphere is far smaller than the wavelength, and a value for a range is a mean over photon energy. The dip is the lowest clear local minimum from 390 to 750 nm, and its place is only rough.", "r²SCAN+rVV10 misplaces the f levels of La, so the transitions from or to them are unreliable.", "The lowest plasmon is taken as the first energy at which ε₁ rises through zero with an ε₂ under 2, or under 5 if that zero is sharp. The strongest peak of energy loss can lie far higher."], "caution": "The crystal's structure or ground state is in some doubt; see the notes after the results.", "values": {"unscreened_plasma_energy_of_free_electrons_eV": 3.25, "least_unscreened_plasma_energy_over_polarisations_eV": 1.77, "polarisation_of_plasmon_and_onset": "along c", "lowest_plasmon_eV": 2.67, "interband_onset_eV": null, "width_of_clear_window_above_plasmon_eV": 0.0, "reflectance_percent": {"450 nm": 28, "550 nm": 55, "633 nm": 59, "650 nm": 59}, "permittivity_at_633_nm": {"ε1": -5.0, "ε2": 12}, "dip_in_reflectance": {"wavelength_nm": 410, "reflectance_percent": 26}, "interband_ε2": {"0.5 eV": 52, "0.75 eV": 41, "1 eV": 30, "1.25 eV": 24, "1.5 eV": 18, "2 eV": 12, "3 eV": 5.3, "5 eV": 7.9}, "plasmonic_quality_−ε1/ε2_at_633_nm": 0.41, "colour_CIELAB": {"L*": 78, "a*": -2, "b*": 28, "C*": 28}, "sunlight_absorbed_by_an_opaque_piece_percent": 44, "daylight_through_a_10_nm_film_percent": 45, "width_of_hyperbolic_range_eV": 0.0, "absorption_of_a_small_sphere_in_water_um2_per_um3": {"400 to 700 nm": 29, "700 to 1350 nm": 6.5}, "mean_interband_ε2_from_800_to_2500_nm": 32}, "structure": {"cell": {"a": 4.149, "b": 14.818, "c": 6.47}, "sites": [["La", "4a", 0, 0, 0], ["La", "4c", 0, 0.3046, 0.25], ["Te", "4c", 0, 0.6378, 0.25]], "relaxed_in": "r²SCAN+rVV10", "starting_structure": "a calculated one from the Alexandria database"}, "ground_state": {"method": "r²SCAN+rVV10", "program": "dft", "energy_above_hull_meV_per_atom": 34, "magnetic_order": "none"}, "notes_on_the_results": {"notes": ["The free electrons' plasma energy is 3.25 eV (2.9 along a, 1.8 along b and 4.5 along c). The plasmon is given for light polarised along c, where the crystal conducts best. With the transitions between bands, the lowest plasmon lies at 2.67 eV, where that polarisation's ε₁ rises through zero and ε₂, with the free electrons' part, is 3.3. With such a loss a zero counts only if its width is under a fifth of its energy, and this one's width is 0.53 eV. By axis, the lowest plasmons are: none under 8 eV (a zero at 2.58 eV is too damped) along a, none under 8 eV (a zero at 0.15 eV is too damped) along b and 2.67 eV along c.", "Up to 8 eV, the mean ε₂ of the transitions between bands has a local peak of 9.4 at 4.4 eV. For light polarised along c, the ε₂ of the transitions between bands is already over 1 at 0.3 eV, the lowest energy that is looked at, so no onset is given. It is over 1 at the plasmon, so no clear window, in which it would stay under 1, opens there.", "At 633 nm, by axis, ε is −3.3 + 11i along a, −1.5 + 18i along b and −10 + 7.4i along c. Depending on the polarisation, it reflects 51% along a, 54% along b and 72% along c, a contrast of 21 points.", "Between 0.5 and 5 eV, a small sphere of it in water absorbs with its most prominent peak at 2.45 eV, where its cross-section for each volume is 46 μm² per μm³ and ε is −2.8 + 3.8i for the polarisation that absorbs most. By 5 eV that cross-section has risen further, to 56. The sphere's plasmon needs ε₁ near −3.5 and a small ε₂.", "From 1.11 eV to 1.86 eV, ε₁ is negative for one polarisation and positive for another, and that is the widest of several such stretches. But to count as hyperbolic it has to be larger in size than ε₂ in both, and no such range is 0.05 eV wide. Within that stretch it comes nearest at 1.40 eV, where ε is −9.1 + 18i along a, 2.8 + 20i along b and −17 + 21i along c.", "The remaining notes are on the crystal's structure and ground state.", "The crystal lies 34 meV per atom above another structure of this formula, one from Alexandria in space group I4/mmm."]}, "run_times": {"this_property": ["r²SCAN+rVV10 single point with independent-particle optics (6 atoms, 360 k-points, 180-point k-mesh for the optics, 142 bands, k·p interpolation between the k-points): 1.9 min on 4 vCPUs (Intel Xeon)."]}}